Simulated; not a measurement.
{"formula": "Cu4NiSi2S7", "space_group": "P1", "property": "lattice thermal conductivity", "of": {"temperature_K": 600}, "method": {"name": "the phonons' Boltzmann equation with three-phonon, four-phonon and isotope scattering but none by spins, and wave-like tunnelling between branches, on forces from r²SCAN", "program": "The DFT code, phono3py 4.13 and FourPhonon 1.3, with our own scripts for the force constants", "known_error": "In our test of r²SCAN near 300 K on 7 crystals with such strongly damped phonons, it was typically a factor of 1.4 from the measured value, and mostly too low. None of those was a metal or a magnet, or held hydrogen."}, "notes": ["The conductivity is a mean over directions, for the perfect lattice as it is at 0 K, whether or not that survives to this temperature.", "The force constants were fitted to the forces in 142 randomly displaced supercells, without the long-range forces of Born charges, for which the crystal's gap in r²SCAN is too narrow.", "The forces are those of the antiferromagnetic state that was calculated, at 0 K. Heat that the spins carry is left out, and so is their scattering of phonons. That scattering would lower the lattice's part, above all where the spins are disordered. In our test at 300 K, MnF₂, MnO and MnTe, and NiO and Fe₂O₃ with a U, came out at 0.7 to 1.4 times their measured conductivities, but Cr₂O₃ at 3.4 times.", "The strongest bonds set the cubic forces' share, which says little of a loosely held atom.", "The carriers' medians are weighted by the heat that each mode carries, and that of the free path needn't be the product of the other two. These medians follow whichever modes still carry the heat, so more scattering can raise them.", "Branches are counted from the lowest at each wavevector.", "The phonons' mesh has 567 wavevectors, and a listed mode's share of the heat is that of all its equivalent wavevectors together. The modes nearest Γ also stand for the longer waves that the mesh misses, so their shares, and those of the lowest frequencies, depend on the mesh. The four-phonon rates are sampled at random, so the lifetime and share of a mode that is scattered mostly that way can be far off.", "Tunnelling between branches is in the conductivity, and is left out of the shares of the heat and of the medians.", "The grains' walls are taken to scatter every phonon. The values by axis within one grain have the bulk crystal's tunnelling.", "This cell is nearly made up of copies of a smaller one, whose branches it folds together, so tunnelling's share isn't settled. In our test, on structures that a learned potential relaxed and with its forces, practically pure MgO, Si and AlN in cells of 16 to 64 atoms got 11 to 25% less conductivity than in their own cells, and up to 22% of it counted as tunnelling, against under 1%.", "An element's sites are numbered in the order in which the structure lists them.", "The heat capacity and the diffusivity too are the vibrations' alone.", "Wavevectors q are in the reciprocal axes of the conventional cell.", "The remaining notes are on the crystal's structure and ground state.", "r²SCAN can choose the wrong magnetic order, or give one to a crystal that really has none."], "caution": "Some of these results are doubtful; see the notes after them.", "values": {"conductivity_W_per_m_K": 2.4, "conductivity_by_axis_W_per_m_K": {"a": 2.5, "b": 2.3, "c": 2.4}, "isotopically_pure_conductivity_W_per_m_K": 2.4, "conductivity_in_100_nm_grains_W_per_m_K": 1.4, "conductivity_by_axis_within_one_100_nm_grain_W_per_m_K": {"a": 1.5, "b": 1.4, "c": 1.4}, "frequency_below_which_heat_is_carried_in_100_nm_grains_cm-1": {"50%": 45, "90%": 68}, "percent_of_heat_by_the_lowest_three_branches_in_100_nm_grains": 93, "lattice_thermal_diffusivity_mm2_per_s": 1.1, "isochoric_heat_capacity_MJ_per_m3_K": 2.3, "heat_carriers": {"median_free_path_nm": 73, "median_speed_km_per_s": 3.3, "median_lifetime_ps": 19, "percent_of_heat_capacity_that_carries_half_the_heat": 0.2}, "frequency_below_which_heat_is_carried_cm-1": {"50%": 36, "90%": 61}, "percent_of_heat_by_frequency_cm-1": {"0 to 20": 4, "20 to 30": 32, "30 to 40": 20, "40 to 50": 20, "50 to 60": 12, "60 to 70": 7, "over 70": 5}, "percent_of_heat_by_branch": {"1": 44, "2": 34, "3": 19, "4": 1, "5": 0, "6": 0, "7 to 42": 2}, "modes_that_carry_the_most_heat": [{"branch": 1, "at": "q = (0, 1/9, 0)", "equivalent_wavevectors": 2, "frequency_cm-1": 20, "speed_km_per_s": 3.5, "lifetime_ps": 77, "percent_of_heat": 4.5}, {"branch": 1, "at": "q = (0, 0, 1/7)", "equivalent_wavevectors": 2, "frequency_cm-1": 17, "speed_km_per_s": 3.5, "lifetime_ps": 82, "percent_of_heat": 4.3}, {"branch": 1, "at": "q = (1/9, −1/9, 0)", "equivalent_wavevectors": 2, "frequency_cm-1": 23, "speed_km_per_s": 3.5, "lifetime_ps": 52, "percent_of_heat": 3.6}, {"branch": 1, "at": "q = (1/9, 0, 0)", "equivalent_wavevectors": 2, "frequency_cm-1": 23, "speed_km_per_s": 3.5, "lifetime_ps": 53, "percent_of_heat": 3.6}, {"branch": 2, "at": "q = (0, 0, 1/7)", "equivalent_wavevectors": 2, "frequency_cm-1": 21, "speed_km_per_s": 3.5, "lifetime_ps": 56, "percent_of_heat": 3.1}, {"branch": 2, "at": "q = (1/9, 0, 0)", "equivalent_wavevectors": 2, "frequency_cm-1": 28, "speed_km_per_s": 3.6, "lifetime_ps": 42, "percent_of_heat": 3.0}, {"branch": 3, "at": "q = (0, 0, 1/7)", "equivalent_wavevectors": 2, "frequency_cm-1": 35, "speed_km_per_s": 5.7, "lifetime_ps": 20, "percent_of_heat": 2.9}, {"branch": 3, "at": "q = (0, 1/9, 0)", "equivalent_wavevectors": 2, "frequency_cm-1": 37, "speed_km_per_s": 5.5, "lifetime_ps": 20, "percent_of_heat": 2.8}], "heat_capacity_weighted_anharmonic_linewidth_percent_of_frequency": 6.0, "cubic_forces_at_classical_thermal_displacements_percent_of_harmonic": 29, "four_phonon_percent_of_heat_carrying_phonons_scattering": 22, "tunnelling_percent_of_conductivity": null}, "structure": {"cell": {"a": 5.259, "b": 6.297, "c": 8.149, "alpha": 97.34, "beta": 91.12, "gamma": 114.22}, "sites": [["Cu", "1a", 0, 0, 0], ["Cu", "1a", 0.13, 0.2935, 0.4271], ["Cu", "1a", 0.4179, 0.8525, 0.2955], ["Cu", "1a", 0.5774, 0.1567, 0.7214], ["Ni", "1a", 0.3073, 0.6054, 0.8704], ["Si", "1a", 0.7184, 0.4239, 0.1436], ["Si", "1a", 0.8825, 0.7225, 0.5755], ["S", "1a", 0.0859, 0.7016, 0.0808], ["S", "1a", 0.2361, 0.0014, 0.507], ["S", "1a", 0.4003, 0.3008, 0.9424], ["S", "1a", 0.5589, 0.5693, 0.3618], ["S", "1a", 0.6937, 0.8561, 0.7685], ["S", "1a", 0.8019, 0.1437, 0.2093], ["S", "1a", 0.9748, 0.4462, 0.6494]], "relaxed_in": "r²SCAN", "starting_structure": "a measured one from the Crystallography Open Database"}, "ground_state": {"method": "r²SCAN", "program": "dft", "energy_above_hull_meV_per_atom": 4, "magnetic_order": "antiferromagnetic"}, "notes_on_the_results": {"notes": ["The conductivity would be 26% higher without four-phonon scattering, and unchanged in the relaxation-time approximation.", "Our own correction for the longest sound waves, which phono3py's mesh samples poorly, gives 21% of the conductivity.", "Tunnelling isn't calculated again for the mean values without four-phonon scattering, with one isotope of each element and in grains, but is held at 0.25 W/(m K).", "By the fitted force constants, the lowest optical mode at Γ is 78 cm⁻¹, with 75% of its kinetic energy on Cu (40% on Cu2 and 17% on Cu1) and 16% on S; and the lowest mode of the waves that double the cell, at q = (0, 0, 1/2), is 51 cm⁻¹, moving the atoms mostly along b, with 62% of its kinetic energy on Cu (24% on Cu3 and 24% on Cu2) and 30% on S.", "At 600 K its phonons are strongly damped. Heat then also shifts their frequencies, which is left out, and can change the value by a third or more.", "A separate calculation of its harmonic spectrum, by frozen waves, found no imaginary mode at its own wavevectors.", "The remaining notes are on the crystal's structure and ground state.", "The crystal's relaxation began in space group C2 with 14 atoms in the primitive cell, and didn't keep that symmetry.", "The pattern of the opposed spins is in doubt, since the order that was lowest in rougher runs seems to lack a change of structure by which the ground state gained.", "Calculated moments can open a gap as narrow as this crystal's in one that is really a metal, as r²SCAN's do in TaSe₂, though a real gap may also be wider."]}, "run_times": {"this_property": ["Drawing of randomly displaced supercells: 6 s on 4 vCPUs (AMD EPYC).", "r²SCAN single point, 144 runs (spin-polarised): from 1.7 min (84 atoms, 12 k-points) to 9.8 min (112 atoms, 18 k-points) on 16 vCPUs (AMD EPYC), summing to 10 h.", "r²SCAN single point, 2 runs (140 atoms, 24 k-points, spin-polarised): 6.1 to 6.5 min each on 32 vCPUs (AMD EPYC).", "phono3py and FourPhonon, phonon Boltzmann transport with three-phonon scattering and randomly sampled four-phonon processes, after a fit of force constants to given forces (14 atoms, 567 three-phonon q-points): 12 min on 32 vCPUs (AMD EPYC).", "Together these used 175 vCPU-hours."]}}